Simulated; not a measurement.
{"formula": "Pt3B", "space_group": "Imm2", "property": "surface energy and work function", "of": {"face": "(0 1 1)", "terminations": ["Pt, with B at 1.41 Å beneath it as cut", "Pt, with Pt at 1.32 Å and B at 1.41 Å beneath it as cut"]}, "method": {"name": "r²SCAN on a slab", "program": "dft", "known_error": "In our r²SCAN tests, work functions were 0.2 eV too low on average and up to 0.7 (37 faces of 16 crystals), and five elements' mean surface energies within 21% of measurement; compounds' are untested."}, "notes": ["The surface stress is rough: in our test on one face of a metal, it went from 0.8 to 1.9 N/m with the mesh and the thickness.", "The cut breaks 45.8 Pt–Pt (2.80 to 3.00 Å) bonds per nm², for the two new faces together.", "The slab's two sides differ, so its energy and stress are their means, and any pair of numbers is in the order of the terminations.", "The slab is bare and stoichiometric. A learned potential (PET-OMat) chose its cut and starting positions, from which r²SCAN relaxed it, with its middle held. A reconstruction may have been missed, and no other thickness was tried.", "The values leave out spin–orbit coupling."], "caution": "Some of these results are doubtful; see the notes after them.", "structure": {"cell": {"a": 2.819, "b": 7.943, "c": 4.822}, "sites": [["Pt", "2a", 0, 0, 0], ["Pt", "4d", 0, 0.1813, 0.4976], ["B", "2b", 0, 0.5, 0.1576]], "relaxed_in": "r²SCAN", "starting_structure": "a calculated one from the Alexandria database", "slab": {"atoms": 16, "thickness_A": 16.5, "surface_cell": {"a": 2.82, "b": 4.85, "gamma": 73.1}}}, "values": {"mean_surface_energy_J_per_m2": 1.46, "work_function_eV": [5.22, 5.34], "mean_tensile_surface_stress_averaged_over_directions_N_per_m": 2.5, "outer_atoms_move_out_from_slab_middle_A": [{"Pt": -0.04}, {"Pt": 0.02}]}, "ground_state": {"method": "r²SCAN", "program": "dft", "energy_above_hull_meV_per_atom": 60, "magnetic_order": "none"}, "notes_on_the_results": {"notes": ["Relaxing moves Pt atoms by up to 1.6 Å, so the values are of a face that has rearranged, and may no longer end as it was cut.", "The remaining notes are on the crystal's structure and ground state.", "The crystal lies 60 meV per atom above another structure of this formula, one built by analogy with a form of Be₃B, in space group P222_1."]}, "run_times": {"this_property": ["The learned potential PET-OMat, first guess at the structure, which DFT may not use (4 atoms): 5 s on 4 vCPUs (AMD EPYC).", "The learned potential PET-OMat, screening and relaxations of candidate slabs, 3 runs (at most 112 atoms): from 39 s (1 face) to 2.9 min (13 faces) on 16 vCPUs, summing to 4.3 min.", "r²SCAN relaxation in a fixed cell, 4 runs (cell with vacuum): from 30 s (28 atoms, 65 k-points, 5 steps) to 2.1 min (16 atoms, 104 k-points, 14 steps) on 16 vCPUs (Intel Xeon), summing to 4.2 min.", "r²SCAN single point, 5 runs: from 31 s (8 atoms, 2,040 k-points) to 68 s (32 atoms, 120 k-points, cell with vacuum) on 16 vCPUs (Intel Xeon), summing to 3.5 min.", "r²SCAN single point, 3 runs (4 atoms): from 1.7 min (3,780 k-points) to 2.2 min (3,840 k-points) on 4 vCPUs (Intel Xeon), summing to 5.8 min.", "Together these used 3.6 vCPU-hours.", "These runs were for 4 cuts of its faces together."]}}